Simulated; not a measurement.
{"formula": "LaCeNi2Ge4", "space_group": "Amm2", "property": "plasma frequency and Fermi velocity", "method": {"name": "r²SCAN", "program": "The DFT code and BoltzTraP2 26.3.1", "known_error": "In our tests on 28 metals, its plasma frequencies missed the measured ones by 13% in the median and were mostly too high, most of all in the magnets Fe and FeSn, at 1.7 and 2.6 times the measured."}, "notes": ["BoltzTraP2 interpolated the bands from 2349 irreducible k-points. The sums over the Fermi surface are at 300 K, without spin–orbit coupling. The plasma frequency is Drude's, unscreened. All electrons are taken to have one mean free path λ, which isn't calculated. Correlations that make electrons heavier are left out.", "These are the figures of the magnetic order that is given, and can change much with that order.", "Where Ce's 4f states lie at the Fermi level, their correlation can make the real velocity and plasma frequency far lower.", "The remaining notes are on the crystal's structure and ground state.", "r²SCAN leaves the 4f electron of trivalent Ce at the Fermi level, which can make an insulator a metal. A partly filled 4f shell has several states in r²SCAN, and a calculation can end in one that is up to 0.1 eV per atom above the lowest.", "r²SCAN can give a metal moments that are too large, or that the real one lacks, and can choose the wrong order."], "values": {"plasma_frequency_eV": 3.27, "rms_fermi_velocity_1e5_m_per_s": 3.66, "resistivity_times_mean_free_path_1e-16_ohm_m2": 18.5, "lowest_plasma_frequency_eV": 2.62, "highest_plasma_frequency_eV": 3.56, "resistivity_times_mean_free_path_along_best_axis_1e-16_ohm_m2": 15.3, "resistivity_times_mean_free_path_along_worst_axis_1e-16_ohm_m2": 27.7}, "structure": {"cell": {"a": 4.224, "b": 4.292, "c": 16.758}, "sites": [["La", "2a", 0, 0, 0], ["Ce", "2b", 0.5, 0, 0.2187], ["Ni", "2a", 0, 0, 0.7907], ["Ni", "2b", 0.5, 0, 0.4254], ["Ge", "2a", 0, 0, 0.3576], ["Ge", "2a", 0, 0, 0.6525], ["Ge", "2b", 0.5, 0, 0.5666], ["Ge", "2b", 0.5, 0, 0.8576]], "relaxed_in": "r²SCAN", "starting_structure": "a calculated one from the Open Quantum Materials Database"}, "ground_state": {"method": "r²SCAN", "program": "dft", "energy_above_hull_meV_per_atom": 1, "magnetic_order": "antiferromagnetic"}, "notes_on_the_results": {"notes": ["The plasma frequency is 3.56 eV along a, 3.55 along b and 2.62 along c, with a root mean square of 3.27. On their own k-mesh, these sums have 0.58 states per eV and atom at the Fermi level.", "The resistivity times λ is 15.3 × 10⁻¹⁶ Ω m² along a, 16.5 along b and 27.7 along c, with a harmonic mean of 18.5.", "The remaining notes are on the crystal's structure and ground state.", "The crystal's relaxation began in space group Pm with 8 atoms in the primitive cell, and ended within 0.03 Å of the higher symmetry of space group Amm2."]}, "run_times": {"this_property": ["r²SCAN single point with band energies, 14 runs (16 atoms, 288 k-points, spin-polarised): from 3.0 min (bands at 60 k-points) to 26 min (bands at 469 k-points) on 16 vCPUs (Intel Xeon), summing to 2.0 h.", "BoltzTraP2, band interpolation and Boltzmann transport, 5 runs (16 atoms, 18 bands): from 4 s (60 irreducible k-points) to 34 s (2,349 irreducible k-points) on 4 vCPUs (Intel Xeon), summing to 58 s.", "Together these used 31 vCPU-hours."]}}